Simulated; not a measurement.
{"formula": "C18H10CrO5", "space_group": "P-1", "property": "refractive index and optical absorption", "method": {"name": "r²SCAN+rVV10 by independent particles, moved to HSE06's gap, without excitons, local fields, phonons or spin–orbit coupling", "program": "dft", "known_error": "In our tests on three crystals of molecules or rare-gas atoms the refractive index was 6 to 9% too high, partly because their relaxed cells are denser than the measured ones."}, "notes": ["The onsets rest on HSE06's gap, which is too narrow in such crystals, and leave out excitons, which lower a real edge and so take back much of that error, or reverse it. In our two tests, that gap lay 0.3 and 0.4 eV above the measured edge of absorption.", "Coordinates of k are in the reciprocal axes of the conventional cell.", "The remaining notes are on the crystal's structure and ground state.", "In a crystal of molecules, the gap in r²SCAN+rVV10 was typically 35 to 45% narrower than by G₀W₀ in our tests."], "structure": {"cell": {"a": 7.203, "b": 9.273, "c": 11.575, "alpha": 78.86, "beta": 79.04, "gamma": 70.52}, "sites": [["Cr", "2i", 0.0539, 0.1484, 0.1454], ["H", "2i", 0.0525, 0.5712, 0.4069], ["H", "2i", 0.1065, 0.8091, 0.1531], ["H", "2i", 0.1724, 0.0601, 0.7073], ["H", "2i", 0.1806, 0.2011, 0.365], ["H", "2i", 0.2835, 0.4325, 0.245], ["H", "2i", 0.2638, 0.3885, 0.7051], ["H", "2i", 0.4002, 0.9366, 0.5982], ["H", "2i", 0.3787, 0.5448, 0.8123], ["H", "2i", 0.4201, 0.8778, 0.1117], ["H", "2i", 0.459, 0.0724, 0.2186], ["C", "2i", 0.0181, 0.9186, 0.6595], ["C", "2i", 0.0232, 0.3538, 0.1359], ["C", "2i", 0.0363, 0.03, 0.7217], ["C", "2i", 0.1236, 0.8932, 0.1996], ["C", "2i", 0.1659, 0.1557, 0.9907], ["C", "2i", 0.1644, 0.1162, 0.3184], ["C", "2i", 0.1855, 0.8366, 0.5787], ["C", "2i", 0.1879, 0.8021, 0.9041], ["C", "2i", 0.2041, 0.5746, 0.3826], ["C", "2i", 0.2707, 0.6626, 0.4403], ["C", "2i", 0.301, 0.932, 0.1766], ["C", "2i", 0.3234, 0.041, 0.238], ["C", "2i", 0.3329, 0.4995, 0.2926], ["C", "2i", 0.3692, 0.8546, 0.5559], ["C", "2i", 0.4108, 0.4015, 0.6809], ["C", "2i", 0.4624, 0.6752, 0.4108], ["C", "2i", 0.4752, 0.4878, 0.74], ["C", "2i", 0.4763, 0.2281, 0.5275], ["O", "2i", 0.0038, 0.4837, 0.1314], ["O", "2i", 0.1366, 0.7393, 0.5257], ["O", "2i", 0.2376, 0.1577, 0.892], ["O", "2i", 0.3061, 0.2163, 0.5481], ["O", "2i", 0.3428, 0.771, 0.9345]], "relaxed_in": "r²SCAN+rVV10", "starting_structure": "a measured one from the Crystallography Open Database"}, "values": {"refractive_index_at_long_wavelengths": 1.96, "electronic_permittivity": 3.84, "refractive_index_at_589_nm": 2.08, "refractive_index_at_589_nm_by_polarisation": {"at 44° from b": 1.93, "at 36° from a": 2.06, "at 43° from c": 2.24}, "birefringence_at_long_wavelengths": 0.249, "birefringence_at_589_nm": 0.313, "abbe_number": 7.7, "onset_of_direct_absorption_at_1_per_μm_eV": 2.89, "onset_above_band_gap_eV": 0.03, "onset_of_direct_absorption_at_10_per_μm_eV": 2.94, "direct_absorption_at_589_nm_per_μm": 0, "efficiency_of_an_ideal_solar_cell_0.5_μm_thick_by_direct_absorption_percent": 5.5}, "ground_state": {"method": "r²SCAN+rVV10", "program": "dft", "energy_above_hull_meV_per_atom": 320, "magnetic_order": "none"}, "notes_on_the_results": {"notes": ["Every transition is moved up by 0.73 eV, which makes the least direct gap 2.89 eV, as in HSE06. The band gap in HSE06 is 2.85 eV, and without phonons nothing is absorbed between the two.", "The transition across r²SCAN+rVV10's least direct gap, at the zone-boundary point k = (0.5, 0.5, 0.5), is forbidden or nearly so: its Kane energy 2|p|²/m is under 0.01 eV. The first transition at that point whose mean Kane energy is 1 eV or more lies 1.56 eV higher. But absorption is strong just above that gap, so the transition across the least direct gap doesn't describe the edge.", "Some polarisation reaches 1 per μm at 2.89 eV, and at 3.18 eV all of them do, a spread of 0.30 eV. The first polarisation lies at 23° from c and the last at 40° from a, 89° apart.", "Up to 10 eV, the mean ε₂, smoothed by 0.1 eV, has 7 peaks, of which the lowest in energy and the most prominent are 2.2 at 3.0 eV, 3.7 at 4.5 eV, 6.4 at 6.0 eV and 2.1 at 7.7 eV.", "Sunlight (AM1.5G) offers 2.7 mA/cm² above the band gap of 2.85 eV, of which a film 500 nm thick on a mirror, with no reflection at its front, absorbs 2.4. With only the radiative loss of a perfect absorber with that gap, a film's efficiency would be 5.5%.", "The remaining notes are on the crystal's structure and ground state.", "Its volume ends 5% smaller than in the measured structure from which it began. The calculation leaves out thermal and zero-point expansion."]}, "run_times": {"this_property": ["HSE06 single point with band energies (68 atoms, 12 k-points, bands at 7 k-points): 55 s on 32 vCPUs (Intel Xeon).", "r²SCAN+rVV10 single point with independent-particle optics (68 atoms, 30 k-points, 304 bands, k·p interpolation between the k-points): 95 s on 16 vCPUs (Intel Xeon).", "r²SCAN+rVV10 single point with independent-particle optics (68 atoms, 30 k-points, 1 k-point for the optics, 99 empty bands): 53 s on 16 vCPUs (Intel Xeon).", "Together these used 69 vCPU-minutes."]}}